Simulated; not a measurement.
{"series": "CO2* → CO* + O* on Mo₃Si(110)", "what_changes": "the layer that covers the face", "about": "These values are gathered from the members' own records, and the series may have further members that aren't given here. A pair of members is compared in the methods that have both. The methods disagree on it if two put it in opposite orders, each by more than any stated margin, and it's otherwise too close to tell if one is within that margin. Signs are counted likewise. A percentage is null where the mean size is within the margin. Agreement between methods doesn't show that they're right.", "quantities": [{"quantity": "the top above the free molecule, in eV", "methods_and_checks": ["Plane-wave PAW DFT. rev-vdW-DF2 made the structures and vibrations, from starts that learned potentials proposed, and r²SCAN+rVV10, optB88-vdW and RPBE are single points on those structures. optB88-vdW is close kin to rev-vdW-DF2, so their agreement shows little. RPBE has no dispersion, so it binds large fragments too weakly, to the slab and to each other. A star marks what is adsorbed. Energies are electronic, with no zero-point energy unless they say so. PET-MAD ran with D3 dispersion. A covered cell keeps its whole layer, and no barrier to getting through that is counted. Against 15 barriers of small molecules on Ru, Rh, Ir and NiAl, derived from measurements (three are those of functionals that match molecular beams, one of them RPBE), the mean absolute error was 0.41 eV (46% of the mean size) in rev-vdW-DF2, 0.50 (55%) in r²SCAN+rVV10, 0.35 (39%) in optB88-vdW and 0.16 (18%) in RPBE. On average rev-vdW-DF2 put the 7 from the gas 0.56 eV (77%) too low, the 5 splittings on the surface 0.29 eV (31%) too low and the 3 recombinations 0.28 eV (22%) too high. In rev-vdW-DF2, 29 differences between them of over 0.2 eV (0.87 on average) were 58% off, and 86% had the right sign. So rev-vdW-DF2 missed our pass mark (0.2 eV and 25%, with differences under 50% off and 85% right in sign). RPBE met it. Trends between faces are barely tested. No measured case had a halogen, a precursor or a large ligand, or was on Mo or a silicide. That check is of clean faces. Among spectators only two values were checked, water's binding among O on Ru and CO's barrier to burning among O on Rh (with 0.44 of a layer, against the measured 0.5), and the mean absolute error was 0.18 eV (20% of the mean size) in rev-vdW-DF2, 0.33 (37%) in r²SCAN+rVV10, 0.18 (21%) in optB88-vdW and 0.27 (30%) in RPBE. These are too few for a pass."], "members": [{"member": "none", "rev-vdW-DF2": -0.09, "r²SCAN+rVV10": -0.07, "optB88-vdW": -0.15, "RPBE": 0.56}, {"member": "CO*, 4 in the cell, or 3.0 a nm²", "note": "Its own record lists doubts.", "rev-vdW-DF2": -0.07, "r²SCAN+rVV10": -0.07, "optB88-vdW": -0.13, "RPBE": 0.58}, {"member": "O*, 23 in the cell, or 17.0 a nm²", "note": "Its own record lists doubts. ", "rev-vdW-DF2": 0.74, "r²SCAN+rVV10": 0.3, "optB88-vdW": 0.79, "RPBE": 1.59}], "agreement": {"margin": 0.05, "all methods but RPBE": {"on_each_member's_sign": {"agree": 3, "disagree": 0}, "on_each_pair's_order": {"agree": 2, "disagree": 0, "too_close_to_tell": 1}}, "all methods": {"on_each_member's_sign": {"agree": 1, "disagree": 2}, "on_each_pair's_order": {"agree": 2, "disagree": 0, "too_close_to_tell": 1}}, "r²SCAN+rVV10 against rev-vdW-DF2": {"on_each_member's_sign": {"agree": 3, "disagree": 0}, "on_each_pair's_order": {"agree": 2, "disagree": 0, "too_close_to_tell": 1}, "mean_difference": -0.14, "mean_absolute_difference_as_percent_of_the_mean_size": 51.1, "mean_absolute_difference_in_changes_between_members_as_percent_of_their_mean_size": 55.4}, "optB88-vdW against rev-vdW-DF2": {"on_each_member's_sign": {"agree": 3, "disagree": 0}, "on_each_pair's_order": {"agree": 2, "disagree": 0, "too_close_to_tell": 1}, "mean_difference": -0.0233, "mean_absolute_difference_as_percent_of_the_mean_size": 18.9, "mean_absolute_difference_in_changes_between_members_as_percent_of_their_mean_size": 13.3}, "RPBE against rev-vdW-DF2": {"on_each_member's_sign": {"agree": 1, "disagree": 2}, "on_each_pair's_order": {"agree": 2, "disagree": 0, "too_close_to_tell": 1}, "mean_difference": 0.717, "mean_absolute_difference_as_percent_of_the_mean_size": 238.9, "mean_absolute_difference_in_changes_between_members_as_percent_of_their_mean_size": 24.1}}}]}